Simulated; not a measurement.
{"formula": "MnNiPdAu", "space_group": "I-4m2", "property": "magnetic ground state among collinear orders", "method": {"name": "r²SCAN", "program": "dft", "known_error": "On metals of V to Ni other than oxides and halides in our tests, it told rightly whether a magnet has a net moment or is an antiferromagnet in 82 of 96, made strong magnets' net moments 14% too large on average, and gave moments to 13 of 22 that have no magnetic order. Its competing phases and elements may have used any of our builds. Put on one zero, their energies agreed within 0.13 meV per atom in nine of ten, but about one magnetic run in fifty ended in another state."}, "notes": ["The moments are spins alone, and a site's is that within a sphere whose radius is about 0.4 of its atom's shortest bond.", "The values with spin–orbit coupling rest on a further run, with no atom moved and the spins started along c. All the others leave it out.", "Plain r²SCAN's moments in the antiferromagnetic metals that we tested were about right where the measured ones are large, but 1 to 2 μB too high where those are about 2 μB or less. Plain r²SCAN also gives moments, small or large, to many metals that have no magnetic order."], "caution": "Some of these results are doubtful; see the notes after them.", "structure": {"cell": {"a": 3.915, "c": 7.501}, "sites": [["Mn", "2a", 0, 0, 0], ["Ni", "2b", 0, 0, 0.5], ["Pd", "2c", 0, 0.5, 0.25], ["Au", "2d", 0, 0.5, 0.75]], "relaxed_in": "r²SCAN", "starting_structure": "a calculated one from the Alexandria database"}, "values": {"magnetic_order": "antiferromagnetic", "kind_of_order_is_decided_in_this_method": true, "net_moment_μB_per_formula_unit": 0.0, "site_moments_μB": {"Mn": [4.07, -4.07], "Ni": [0.81, -0.81]}, "with_spin_orbit": {"sizes_of_spin_moments_μB": {"Mn": 4.06, "Ni": 0.74}}, "without_it_on_the_same_k_points": {"sizes_of_spin_moments_μB": {"Mn": 4.07, "Ni": 0.74}}, "list_of_orders": [{"order": "the ground state's order (spins opposed in none of the Mn–Mn pairs at 3.92 Å and all at 4.66 Å)", "energy_meV_per_magnetic_atom": -43}, {"order": "spins opposed in all of the Mn–Mn pairs at 3.92 Å and half at 4.66 Å", "energy_meV_per_magnetic_atom": -3.9}, {"order": "parallel spins", "energy_meV_per_magnetic_atom": 0}, {"order": "spins opposed in half of the Mn–Mn pairs at 3.92 Å and 3/4 at 4.66 Å", "energy_meV_per_magnetic_atom": 4.7}]}, "ground_state": {"method": "r²SCAN", "program": "dft", "energy_above_hull_meV_per_atom": 97}, "notes_on_the_results": {"notes": ["By their coarse meshes of k-points, the list's energies can be several meV off.", "Spins are parallel out to 2.77 Å, and opposed in all of the Mn–Ni pairs at 3.75 Å and in none of the Mn–Mn pairs at 3.92 Å. The spins form alternating (001) layers, 3.8 Å apart.", "This is the lowest state found from six collinear starts. The list's distances and energies, per Mn or Ni atom, are from rougher runs with fewer k-points, on the structure relaxed from parallel spins. With the full k-points, and relaxed only where that promised a gain, this state lies 43 meV per Mn or Ni atom below parallel spins. Relaxing this order promised next to no gain, so its structure is the one to which the parallel start relaxed. The list leaves out further states, from +7.1 up."]}}